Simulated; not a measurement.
{"formula": "Cs2HfCl8", "space_group": "C2/m", "property": "spin–orbit splittings at the band edges", "method": {"name": "r²SCAN with spin–orbit coupling", "program": "dft", "known_error": "In our tests on 11 semiconductors with no atom heavier than tellurium, r²SCAN's split-off energies were typically 5% under the measured ones (in Carrier and Wei, arXiv:cond-mat/0403409), while its gaps are usually too narrow, and its spin splittings have had only one test against measurement (Sakano et al., arXiv:1205.3005)."}, "notes": ["The bands, and so the gap, were made self-consistent with spin–orbit coupling, with no atom moved.", "The crystal has an inversion, which with time reversal keeps every level twofold, so no band's spins are split.", "Coordinates of k are in the reciprocal axes of the conventional cell.", "The remaining notes are on the crystal's structure and ground state.", "The gap of a halide in r²SCAN+rVV10 is typically 25 to 35% too narrow, by our tests."], "caution": "The crystal's structure or ground state is in some doubt; see the notes after the results.", "structure": {"cell": {"a": 16.596, "b": 7.09, "c": 8.621, "beta": 135.08}, "sites": [["Cs", "4i", 0.2645, 0, 0.7895], ["Hf", "2a", 0, 0, 0], ["Cl", "4i", 0.1655, 0, 0.0446], ["Cl", "4i", 0.4135, 0, 0.3768], ["Cl", "8j", 0.0868, 0.243, 0.2792]], "relaxed_in": "r²SCAN+rVV10", "starting_structure": "a guess, made by putting other elements into a known structure and scaling its cell"}, "values": {"r²SCAN_gap_without_the_coupling_eV": 3.07, "r²SCAN_gap_with_the_coupling_eV": 3.07, "valence_top_at": "zone-boundary point k = (1, 0, 0)", "conduction_bottom_at": "near k = (0.52, 0.06, −0.04)", "valence_spin_splitting_meV": 0, "valence_spin_splitting_coefficient_α_eV_Å": 0, "conduction_spin_splitting_meV": 0, "conduction_spin_splitting_coefficient_α_eV_Å": 0}, "ground_state": {"method": "r²SCAN+rVV10", "program": "dft", "energy_above_hull_meV_per_atom": 52, "magnetic_order": "none"}, "notes_on_the_results": {"notes": ["Without the coupling, neither edge is a threefold level that lies clear of the other bands, so no split-off energy is given.", "The remaining notes are on the crystal's structure and ground state.", "The crystal's relaxation moved far from the starting structure."]}, "run_times": {"this_property": ["r²SCAN single point, 2 runs (11 atoms): 10 s (30 k-points) and 27 s (120 k-points) on 4 vCPUs (Intel Xeon).", "r²SCAN single point with band energies, 2 runs (11 atoms, 30 k-points): 8 s (bands at 61 k-points) and 9 s (bands at 50 k-points) on 16 vCPUs (Intel Xeon).", "r²SCAN+SOC single point with band energies (11 atoms, 30 k-points, with a search for the band edges over many further k-points): 9 s on 16 vCPUs (AMD EPYC).", "Together these used 9.4 vCPU-minutes."]}}